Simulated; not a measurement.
{"formula": "RbGd(SO4)2·H2O", "space_group": "P2_1/c", "property": "magnetic ordering temperature, exchange couplings and magnons", "method": {"name": "r²SCAN fit to collinear orders' energies, with a classical Monte Carlo", "program": "The DFT code and UppASD 6.0.2", "known_error": "Our tests had too few crystals with such spins to give its error."}, "notes": ["These values belong to the calculated collinear order, which may well not be the real one, and another order would have others.", "The couplings are from the energies of collinear orders, with the relaxed crystal held. 14 runs were made, in cells of up to 120 atoms. The k-meshes have 8 to 16 points.", "The remaining notes are on the crystal's structure and ground state.", "The gap in r²SCAN is typically 20 to 30% too narrow, by our tests.", "r²SCAN can choose the wrong magnetic order, or give one to a crystal that really has none."], "caution": "The crystal's structure or ground state is in some doubt; see the notes after the results.", "values": {"curie_temperature_K": null}, "structure": {"cell": {"a": 10.299, "b": 8.336, "c": 10.473, "beta": 119.42}, "sites": [["Rb", "4e", 0.2073, 0.1591, 0.1797], ["Gd", "4e", 0.255, 0.64, 0.039], ["H", "4e", 0.4434, 0.5598, 0.638], ["H", "4e", 0.3278, 0.5178, 0.4792], ["S", "4e", 0.057, 0.6357, 0.184], ["S", "4e", 0.4944, 0.2058, 0.5977], ["O", "4e", 0.069, 0.7398, 0.5877], ["O", "4e", 0.0857, 0.707, 0.324], ["O", "4e", 0.0957, 0.0677, 0.3883], ["O", "4e", 0.1678, 0.5112, 0.2041], ["O", "4e", 0.342, 0.5834, 0.5619], ["O", "4e", 0.3784, 0.6202, 0.9016], ["O", "4e", 0.4048, 0.0901, 0.6302], ["O", "4e", 0.4027, 0.2119, 0.9593], ["O", "4e", 0.4447, 0.677, 0.2795]], "relaxed_in": "r²SCAN", "starting_structure": "a measured one from the Crystallography Open Database"}, "ground_state": {"method": "r²SCAN", "program": "dft", "energy_above_hull_meV_per_atom": 0, "magnetic_order": "ferromagnetic", "kind_of_order_is_decided_in_this_method": false}, "notes_on_the_results": {"notes": ["They are fitted to E = −Σ J e·e over pairs of unit vectors, so a positive J favours parallel spins. There are 7 couplings, out to 8.1 Å, which take in those of longer bonds. Of the couplings, 1 is too small to tell from none, and taken as none. The fit misses the energies by 0.00 meV per spin, where those energies span 0.04 meV per spin. The spins are Gd 7.0 μB, by the orders' net moments.", "No coupling reaches 0.01 meV, so its spins are as good as free, and there are no values.", "The remaining notes are on the crystal's structure and ground state.", "The magnetic order is undecided, since the lowest states are too close to rank with confidence."]}, "run_times": {"this_property": ["r²SCAN single point, 14 runs (spin-polarised): from 27 s (60 atoms, 16 k-points) to 2.9 min (120 atoms, 12 k-points) on 16 vCPUs (Intel Xeon), summing to 17 min."]}}